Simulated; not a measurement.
{"formula": "Ca2CuGe2", "space_group": "C2/m", "property": "surface energy and work function", "of": {"face": "(0 0 1)", "terminations": ["Ca, with Cu at 0.19 Å beneath it as cut", "CaGe, with CaGe at 2.07 Å beneath it as cut"]}, "method": {"name": "r²SCAN on a slab", "program": "dft", "known_error": "In our r²SCAN tests, work functions were 0.2 eV too low on average and up to 0.7 (37 faces of 16 crystals), and five elements' mean surface energies within 21% of measurement; compounds' are untested."}, "notes": ["The surface stress is rough: in our test on one face of a metal, it went from 0.8 to 1.9 N/m with the mesh and the thickness.", "The cut breaks 13.1 Ca–Ca (3.62 to 3.79 Å), 13.1 Ca–Ge (3.06 Å), 8.7 Ca–Cu (3.25 Å) and 4.4 Cu–Ge (2.56 Å) bonds per nm², for the two new faces together.", "The slab's two sides differ, so its energy and stress are their means, and any pair of numbers is in the order of the terminations.", "The slab is bare and stoichiometric. A learned potential (PET-OMat) chose its cut and starting positions, from which r²SCAN relaxed it, with its middle held. A reconstruction may have been missed, and no other thickness was tried."], "values": {"mean_surface_energy_J_per_m2": 0.79, "work_function_eV": [2.56, 3.32], "mean_tensile_surface_stress_averaged_over_directions_N_per_m": 0.7, "outer_atoms_move_out_from_slab_middle_A": [{"Ca": -0.04}, {"Ca": 0.15, "Ge": -0.06}]}, "structure": {"cell": {"a": 10.551, "b": 4.355, "c": 10.525, "beta": 118.75}, "sites": [["Ca", "4i", 0.0155, 0, 0.3321], ["Ca", "4i", 0.1891, 0, 0.1079], ["Cu", "4i", 0.2723, 0, 0.6468], ["Ge", "4i", 0.3587, 0, 0.4393], ["Ge", "4i", 0.4883, 0, 0.1162]], "relaxed_in": "r²SCAN", "starting_structure": "a calculated one from the Alexandria database", "slab": {"atoms": 20, "thickness_A": 18.5, "surface_cell": {"a": 4.36, "b": 5.71, "gamma": 67.6}}}, "ground_state": {"method": "r²SCAN", "program": "dft", "energy_above_hull_meV_per_atom": 6, "magnetic_order": "none"}, "run_times": {"this_property": ["The learned potential PET-OMat, first guess at the structure, which DFT may not use (10 atoms): 7 s on 4 vCPUs (Intel Xeon).", "The learned potential PET-OMat, screening and relaxations of candidate slabs, 3 runs (at most 112 atoms): from 36 s (1 face) to 2.7 min (14 faces) on 16 vCPUs, summing to 4.0 min.", "r²SCAN relaxation in a fixed cell, 3 runs (cell with vacuum, 5 steps): from 35 s (30 atoms, 36 k-points) to 69 s (20 atoms, 81 k-points) on 16 vCPUs, summing to 2.6 min.", "r²SCAN single point, 6 runs: from 20 s (10 atoms, 1,080 k-points) to 2.2 min (30 atoms, 78 k-points, cell with vacuum) on 16 vCPUs, summing to 5.8 min.", "Together these used 3.3 vCPU-hours.", "These runs were for 3 cuts of its faces together."]}}